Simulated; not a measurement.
{"formula": "CdS", "space_group": "R3m", "property": "Seebeck coefficient against doping and temperature", "of": {"carriers": "electrons"}, "method": {"name": "Boltzmann equation at a constant relaxation time, on HSE06's bands with spin–orbit coupling, as our own script fitted them to its levels and r²SCAN's", "program": "The DFT code and BoltzTraP2 26.3.1", "known_error": "In our only tests with gaps over 1 eV in r²SCAN, on three oxides and TiCoSb, whose gaps reach 2.2 eV, it fell short of all 14 measured coefficients, typically by a third. Our checks add no k-points between the lines that a note describes, so a value can occasionally be off by several times what they show, above all where many bands cross near an edge, as in a supercell."}, "notes": ["Each mass is that of one parabolic band with as many electrons and the same conductivity or Seebeck coefficient.", "The values without an axis are for grains of all orientations side by side.", "While one sign of carrier conducts, the coefficient depends on how the relaxation time changes with energy, and not on its length. The second set of values has scattering in proportion to the density of states, which in doped crystals missed measurements by more, nearly always falling short, and sometimes had the wrong sign.", "The highest power factor is sought among the dopings of 10¹⁷ to 10²¹ per cm³ that give the coefficient the carriers' own sign, and leave the Fermi level within 0.5 eV of the gap.", "Doping only moves the Fermi level in the static crystal's bands, which is crude at 10²¹ per cm³. Phonon drag and polarons are left out, and whether the crystal can be so doped or so heated isn't calculated.", "The remaining notes are on the crystal's structure and ground state.", "The gap in r²SCAN+rVV10 is typically 20 to 30% too narrow, by our tests."], "caution": "Some of these results are doubtful; see the notes after them.", "structure": {"cell": {"a": 4.14, "c": 40.48}, "sites": [["Cd", "3a", 0, 0, 0], ["Cd", "3a", 0, 0, 0.1667], ["Cd", "3a", 0, 0, 0.4167], ["Cd", "3a", 0, 0, 0.5833], ["S", "3a", 0, 0, 0.0626], ["S", "3a", 0, 0, 0.2293], ["S", "3a", 0, 0, 0.4794], ["S", "3a", 0, 0, 0.646]], "relaxed_in": "r²SCAN+rVV10", "starting_structure": "a calculated one from the Alexandria database"}, "values": {"net_doping_per_cm3": [1e+18, 1e+19, 1e+20, 1e+21], "seebeck_coefficient_microvolt_per_K": {"300 K": [-271, -105, -28, null], "600 K": [-361, -176, -55, null], "900 K": [-417, -226, -81, null]}, "seebeck_coefficient_with_scattering_by_density_of_states_microvolt_per_K": {"300 K": [-225, -70, -11, null], "600 K": [-310, -129, -23, null], "900 K": [-361, -172, -38, null]}, "seebeck_coefficient_by_axis_microvolt_per_K": {"a": {"300 K": [-271, -105, -28, null], "600 K": [-361, -176, -55, null], "900 K": [-417, -226, -81, null]}, "c": {"300 K": [-271, -105, -28, null], "600 K": [-362, -177, -55, null], "900 K": [-416, -226, -80, null]}}, "conductivity_over_relaxation_time_1e18_per_ohm_m_s": {"300 K": [0.15, 1.5, 12, null], "600 K": [0.15, 1.4, 12, null], "900 K": [0.14, 1.3, 11, null]}, "conductivity_over_relaxation_time_by_axis_1e18_per_ohm_m_s": {"a": {"300 K": [0.15, 1.5, 12, null], "600 K": [0.14, 1.4, 11, null], "900 K": [0.14, 1.3, 11, null]}, "c": {"300 K": [0.16, 1.5, 12, null], "600 K": [0.15, 1.5, 12, null], "900 K": [0.14, 1.4, 12, null]}}, "fermi_level_above_the_conduction_band_bottom_eV": {"300 K": [-0.01, 0.09, 0.38, null], "600 K": [-0.08, 0.06, 0.38, null], "900 K": [-0.18, 0.02, 0.36, null]}, "conductivity_mass_in_electron_masses": {"300 K": [0.18, 0.19, 0.24, null], "600 K": [0.19, 0.2, 0.24, null], "900 K": [0.2, 0.21, 0.25, null]}, "seebeck_mass_in_electron_masses": {"300 K": [0.17, 0.18, 0.2, null], "600 K": [0.18, 0.18, 0.2, null], "900 K": [0.18, 0.19, 0.2, null]}, "highest_power_factor_over_relaxation_time_1e10_W_per_m_K2_s": {"300 K": 1.7, "600 K": 4.6, "900 K": 8.3}, "doping_at_that_power_factor_per_cm3": {"300 K": 6e+18, "600 K": 2e+19, "900 K": 4e+19}, "seebeck_coefficient_at_that_power_factor_microvolt_per_K": {"300 K": -133, "600 K": -135, "900 K": -136}, "gap_of_these_bands_eV": 2.17}, "ground_state": {"method": "r²SCAN+rVV10", "program": "dft", "energy_above_hull_meV_per_atom": 0, "magnetic_order": "none"}, "notes_on_the_results": {"notes": ["The bands are r²SCAN's, corrected by a fit to HSE06's own levels at 46 k-points. Near the edges the fit misses a point that is left out of it by about 3 meV, on average.", "The bands have a gap of 2.17 eV, against a gap of 1.60 eV in r²SCAN with spin–orbit coupling.", "The sums count the calculated bands' states within 1.2 eV of the band edges, with BoltzTraP2's limit on the Fermi function's argument (fd._FD_XMAX) set to 60. For the second set, our script finds the mean squared velocity at each energy in bins of 0.005 meV, on up to eight randomly shifted k-meshes.", "BoltzTraP2 interpolated the bands from 734 k-points that symmetry leaves distinct, and misses further points near the edges by about 1 meV. The crystal's lattice planes lie up to 13.5 Å apart, so each k-point near a band edge was put on a line of 16 across the zone, at right angles to those planes. As a check, the sums were repeated with lines of half as many, and with a Fourier series that is smoother from one line to the next, each time with other random shifts. That changes the given tables of Seebeck coefficients and conductivities by 2% or less, with a coefficient's size taken as at least 86 μV/K and at most 500.", "A null Seebeck coefficient at one doping is where the Fermi level would lie over 0.5 eV beyond the gap, which wasn't calculated."]}, "run_times": {"this_property": ["r²SCAN single point, 2 runs (8 atoms): 9 s (64 k-points) and 14 s (196 k-points) on 4 vCPUs (AMD EPYC).", "r²SCAN single point with band energies, 2 runs (8 atoms, 64 k-points): 7 s (bands at 3 k-points) and 13 s (bands at 41 k-points) on 4 vCPUs (AMD EPYC).", "r²SCAN+SOC single point with band energies, 3 runs (8 atoms, 64 k-points): from 9 s (bands at 24 k-points) to 18 s (bands at 56 k-points) on 16 vCPUs (AMD EPYC), summing to 41 s.", "r²SCAN+SOC single point with band energies, 3 runs (8 atoms, 64 k-points): from 19 s (bands at 8 k-points) to 22 s (bands at 4 k-points) on 4 vCPUs (Intel Xeon), summing to 62 s.", "Gaussian-process model of a hybrid's correction to the bands, 3 runs: 1 s each on 4 vCPUs (AMD EPYC), summing to 3 s.", "HSE06+SOC single point with band energies, 2 runs (8 atoms, 16 k-points, light settings): 2.6 min (bands at 23 k-points) and 3.4 min (bands at 19 k-points) on 16 vCPUs (AMD EPYC).", "r²SCAN+SOC single point with band energies, 5 runs (8 atoms, 64 k-points, bands at 127 k-points): 70 to 81 s each on 16 vCPUs (Intel Xeon), summing to 6.3 min.", "BoltzTraP2, band interpolation and Boltzmann transport, 3 runs (8 atoms, 24 bands): from 59 s to 70 s (both of those: 734 irreducible k-points) on 4 vCPUs (AMD EPYC), summing to 3.2 min.", "Together these used 3.8 vCPU-hours."]}}